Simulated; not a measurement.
{"formula": "Cr2Ti5O13", "space_group": "P-1", "property": "band gap and magnetic moments under pressure", "method": {"name": "r²SCAN+U (U = 1 eV on Cr and 1.4 eV on Ti), from cells of slightly less and more volume with the shape and atoms relaxed, at 0 K", "program": "dft", "known_error": "In our tests of r²SCAN on nine mostly stiff crystals without moments, the gap's dE/d ln V was on average 1.0 eV from the measured one and its dE/dP 7 meV per GPa, though a soft crystal's error per GPa can be many times that, and those tests say nothing of a magnet's slopes."}, "notes": ["The remaining notes are on the crystal's structure and ground state.", "In our tests on oxides, the gap in r²SCAN with a U missed measured ones by 0.5 eV on average, and was about as often too wide as too narrow.", "r²SCAN+U can choose the wrong magnetic order, or give one to a crystal that really has none."], "structure": {"cell": {"a": 5.464, "b": 7.159, "c": 11.238, "alpha": 96.2, "beta": 90.47, "gamma": 108.61}, "sites": [["Cr", "2i", 0.1856, 0.2055, 0.5483], ["Cr", "2i", 0.1966, 0.7038, 0.5459], ["Ti", "1a", 0, 0, 0], ["Ti", "1c", 0, 0.5, 0], ["Ti", "2i", 0.2165, 0.0039, 0.2956], ["Ti", "2i", 0.2308, 0.5131, 0.306], ["Ti", "2i", 0.3833, 0.74, 0.8457], ["Ti", "2i", 0.3902, 0.2389, 0.8497], ["O", "2i", 0.0297, 0.5741, 0.8351], ["O", "2i", 0.0536, 0.4323, 0.5948], ["O", "2i", 0.1122, 0.2657, 0.9499], ["O", "2i", 0.1259, 0.2614, 0.3757], ["O", "2i", 0.1486, 0.1332, 0.7106], ["O", "2i", 0.2028, 0.9491, 0.4687], ["O", "2i", 0.2447, 0.0961, 0.141], ["O", "2i", 0.2814, 0.9739, 0.9012], ["O", "2i", 0.3213, 0.7847, 0.2462], ["O", "2i", 0.3594, 0.6661, 0.0104], ["O", "2i", 0.4252, 0.8127, 0.6865], ["O", "2i", 0.4486, 0.6495, 0.4402], ["O", "2i", 0.4989, 0.5027, 0.7953]], "relaxed_in": "r²SCAN+U (U = 1 eV on Cr and 1.4 eV on Ti)", "starting_structure": "a calculated one from the Open Quantum Materials Database"}, "values": {"gap_slope_with_pressure_meV_per_GPa": -9.7, "gap_slope_with_log_volume_eV": 1.96, "least_direct_gap_slope_with_log_volume_eV": 1.36, "log_moment_slope_with_log_volume": 0.22, "hydrostatic_bulk_modulus_GPa": 202}, "ground_state": {"method": "r²SCAN+U", "program": "dft", "energy_above_hull_meV_per_atom": 28, "band_gap_eV": 1.69, "magnetic_order": "antiferromagnetic"}, "notes_on_the_results": {"notes": ["With 2% less and more volume (steps of 0.02 in ln V), and the shape and atoms relaxed, in the same magnetic order, the pressure changes by +4.22 and −3.85 GPa, which is a bulk modulus of 202 GPa. Each 1% of volume changes a by 0.42%, b by 0.37% and c by 0.28%, and the angles too.", "The r²SCAN+U gap changes by −39 meV when squeezed and by +40 meV when stretched, so dE/d ln V is 1.96 eV and dE/dP is −9.7 meV per GPa.", "The least direct gap changes by −27 meV when squeezed and by +27 meV when stretched, so its dE/d ln V is 1.36 eV and its dE/dP is −6.8 meV per GPa.", "The integral of the spin density's size, which is 0.31 μB per atom, changes by −0.43% when squeezed and by +0.43% when stretched, so d ln m/d ln V is 0.22."]}, "run_times": {"this_property": ["r²SCAN+U relaxation in a fixed cell, 9 runs (80 atoms, 60 k-points, spin-polarised): from 3.3 min (2 steps) to 14 min (7 steps) on 16 vCPUs, summing to 81 min.", "r²SCAN+U single point with band energies, 3 runs (80 atoms, 60 k-points, bands at 53 k-points, spin-polarised): 2.4 to 4.2 min each on 16 vCPUs, summing to 9.5 min.", "Together these used 24 vCPU-hours."]}}